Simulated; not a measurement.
{"formula": "KNaZnH4", "space_group": "P2_1/m", "property": "refractive index and optical absorption", "method": {"name": "r²SCAN by independent particles, moved to HSE06's gap, without excitons, local fields, phonons or spin–orbit coupling", "program": "dft", "known_error": "In our tests on 54 crystals with direct gaps over 1.2 eV, it missed the refractive index measured below the gap by 3% on average, while Abbe numbers were about a quarter too high, and absorption near the edge was often only half the measured."}, "notes": ["Coordinates of k are in the reciprocal axes of the conventional cell.", "The remaining notes are on the crystal's structure and ground state.", "The gap in r²SCAN is typically 20 to 30% too narrow, by our tests."], "values": {"refractive_index_at_long_wavelengths": 1.72, "electronic_permittivity": 2.97, "refractive_index_at_589_nm": 1.77, "refractive_index_at_589_nm_by_polarisation": {"at 4° from c": 1.76, "nearly perpendicular to the bc plane": 1.77, "along b": 1.77}, "birefringence_at_long_wavelengths": 0.012, "birefringence_at_589_nm": 0.016, "abbe_number": 24, "onset_of_direct_absorption_at_1_per_μm_eV": 5.48, "onset_above_band_gap_eV": 0.26, "onset_of_direct_absorption_at_10_per_μm_eV": 5.73, "direct_absorption_at_589_nm_per_μm": 0, "efficiency_of_an_ideal_solar_cell_0.5_μm_thick_by_direct_absorption_percent": 0.0}, "structure": {"cell": {"a": 5.043, "b": 5.531, "c": 7.42, "beta": 104.04}, "sites": [["K", "2e", 0.2228, 0.25, 0.1114], ["Na", "2e", 0.8029, 0.25, 0.5032], ["Zn", "2e", 0.3687, 0.25, 0.7067], ["H", "2e", 0.3132, 0.25, 0.4789], ["H", "2e", 0.6934, 0.25, 0.8027], ["H", "4f", 0.2189, 0.009, 0.7624]], "relaxed_in": "r²SCAN", "starting_structure": "a calculated one from the Alexandria database"}, "ground_state": {"method": "r²SCAN", "program": "dft", "energy_above_hull_meV_per_atom": 1, "magnetic_order": "none"}, "notes_on_the_results": {"notes": ["Every transition is moved up by 0.58 eV, which makes the least direct gap 5.47 eV, as in HSE06. The band gap in HSE06 is 5.23 eV, and without phonons nothing is absorbed between the two.", "The transition across r²SCAN's least direct gap, at a point near k = (0.31, 0.29, −0.01), is weak: its Kane energy 2|p|²/m is 0.61 eV, as a mean over polarisations. The first transition at that point whose mean Kane energy is 1 eV or more lies 0.77 eV higher.", "Some polarisation reaches 1 per μm at 5.47 eV, and at 5.68 eV all of them do, a spread of 0.21 eV. The first polarisation lies along b and the last at 21° from c, 90° apart.", "Up to 12 eV, the mean ε₂, smoothed by 0.1 eV, has a peak of 9.0 at 6.7 eV.", "The onsets share the error of HSE06's gap. In our tests on crystals other than halides to which it gave 4 to 6 eV, HSE06 missed 14 measured band gaps by 0.4 eV on average, nearly always too narrow, and 28 edges of absorption by as much, either way."]}, "run_times": {"this_property": ["HSE06 single point with band energies (14 atoms, 24 k-points, bands at 9 k-points): 9 s on 16 vCPUs (AMD EPYC).", "r²SCAN single point with independent-particle optics (14 atoms, 90 k-points, 45-point k-mesh for the optics, 78 bands, k·p interpolation between the k-points): 44 s on 4 vCPUs (Intel Xeon).", "r²SCAN single point with independent-particle optics (14 atoms, 90 k-points, 1 k-point for the optics, 28 empty bands): 21 s on 4 vCPUs (Intel Xeon).", "Together these used 6.7 vCPU-minutes."]}}